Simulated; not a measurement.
{"formula": "In6Se7", "space_group": "P2_1/m", "property": "Seebeck coefficient against doping and temperature", "of": {"carriers": "holes"}, "method": {"name": "Boltzmann equation at a constant relaxation time, on HSE06's bands with spin–orbit coupling, as our own script fitted them to its levels and r²SCAN's", "program": "The DFT code and BoltzTraP2 26.3.1", "known_error": "In our tests on five undoped semimetals at 300 K, it had the wrong sign in two, and missed the measured coefficients by 8 to 79 μV/K, while it gave another, Fe₂VAl, a false gap of about 1 eV. In later tests with the DFT code on ScAs and WSi₂, whose bands overlap by over 1 eV, it had the right signs, and missed their small coefficients by up to 7 μV/K. In our tests on 16 doped crystals with gaps under 1 eV in r²SCAN, it missed 66 measured coefficients by 20 μV/K in the median, and nine in ten by under 70. Our checks add no k-points between the lines that a note describes, so a value can occasionally be off by several times what they show, above all where many bands cross near an edge, as in a supercell."}, "notes": ["The undoped values hang on the gap, and the coefficient above all on the assumption that electrons and holes have the same relaxation time. At 300 K they hold only for a perfect crystal, since a real one's defects can outnumber so few carriers.", "Each mass is that of one parabolic band with as many holes and the same conductivity or Seebeck coefficient. Those are of the holes alone, and count the undoped crystal's own among them.", "The values without an axis are for grains of all orientations side by side. In so low a symmetry the axes are the conductivity's principal ones, which are found anew at each doping and temperature.", "While one sign of carrier conducts, the coefficient depends on how the relaxation time changes with energy, and not on its length. The second set of values has scattering in proportion to the density of states, which in doped crystals missed measurements by more, nearly always falling short, and sometimes had the wrong sign.", "The highest power factor is sought among the dopings of 10¹⁷ to 10²¹ per cm³ that give the coefficient the carriers' own sign, and leave the Fermi level within 0.5 eV of the gap.", "Doping only moves the Fermi level in the static crystal's bands, which is crude at 10²¹ per cm³. Phonon drag and polarons are left out, and whether the crystal can be so doped or so heated isn't calculated."], "caution": "Some of these results are doubtful; see the notes after them.", "values": {"net_doping_per_cm3": [1e+18, 1e+19, 1e+20, 1e+21], "seebeck_coefficient_microvolt_per_K": {"300 K": [362, 179, 62, 18], "600 K": [145, 266, 117, 37], "900 K": [-52, 155, 159, 54]}, "seebeck_coefficient_with_scattering_by_density_of_states_microvolt_per_K": {"300 K": [303, 123, 13, -9], "600 K": [54, 190, 44, -6], "900 K": [-59, 83, 76, -1]}, "seebeck_coefficient_by_axis_microvolt_per_K": {"best conducting": {"300 K": [359, 177, 61, 20], "600 K": [242, 266, 109, 47], "900 K": [-65, 207, 145, 69]}, "second": {"300 K": [369, 186, 69, 12], "600 K": [112, 278, 135, 22], "900 K": [45, 159, 185, 31]}, "third": {"300 K": [356, 172, 50, 26], "600 K": [-11, 239, 91, 27], "900 K": [-195, 10, 122, 38]}}, "conductivity_over_relaxation_time_1e18_per_ohm_m_s": {"300 K": [0.078, 0.74, 5.6, 19], "600 K": [0.13, 0.63, 4.9, 19], "900 K": [0.62, 0.75, 4.2, 19]}, "conductivity_over_relaxation_time_by_axis_1e18_per_ohm_m_s": {"best conducting": {"300 K": [0.12, 1.1, 8.4, 36], "600 K": [0.18, 0.94, 7.3, 35], "900 K": [0.75, 1.0, 5.9, 34]}, "second": {"300 K": [0.075, 0.73, 6.0, 18], "600 K": [0.15, 0.65, 5.6, 19], "900 K": [0.71, 0.88, 5.1, 19]}, "third": {"300 K": [0.039, 0.36, 2.2, 3.2], "600 K": [0.079, 0.28, 1.9, 3.6], "900 K": [0.41, 0.38, 1.5, 3.7]}}, "undoped_seebeck_coefficient_microvolt_per_K": {"300 K": -68, "600 K": -65, "900 K": -81}, "undoped_seebeck_coefficient_with_scattering_by_density_of_states_microvolt_per_K": {"300 K": -183, "600 K": -112, "900 K": -77}, "undoped_seebeck_coefficient_by_axis_microvolt_per_K": {"best conducting": {"300 K": 78, "600 K": -106, "900 K": -95}, "second": {"300 K": -158, "600 K": 43, "900 K": 14}, "third": {"300 K": -170, "600 K": -176, "900 K": -213}}, "undoped_conductivity_over_relaxation_time_1e18_per_ohm_m_s": {"300 K": 0.0024, "600 K": 0.13, "900 K": 0.63}, "undoped_conductivity_over_relaxation_time_by_axis_1e18_per_ohm_m_s": {"best conducting": {"300 K": 0.0028, "600 K": 0.15, "900 K": 0.76}, "second": {"300 K": 0.0026, "600 K": 0.14, "900 K": 0.7}, "third": {"300 K": 0.0017, "600 K": 0.086, "900 K": 0.43}}, "undoped_carriers_of_each_sign_per_cm3": {"300 K": 1.3e+16, "600 K": 8.4e+17, "900 K": 5.1e+18}, "fermi_level_below_the_valence_band_top_eV": {"300 K": [-0.04, 0.03, 0.17, 0.48], "600 K": [-0.13, -0.03, 0.14, 0.47], "900 K": [-0.15, -0.09, 0.1, 0.45]}, "conductivity_mass_in_electron_masses": {"300 K": [0.36, 0.38, 0.51, 1.5], "600 K": [0.44, 0.46, 0.57, 1.5], "900 K": [0.56, 0.57, 0.68, 1.5]}, "seebeck_mass_in_electron_masses": {"300 K": [0.36, 0.37, 0.46, 0.59], "600 K": [0.41, 0.42, 0.47, 0.62], "900 K": [0.45, 0.46, 0.49, 0.61]}, "highest_power_factor_over_relaxation_time_1e10_W_per_m_K2_s": {"300 K": 2.5, "600 K": 6.9, "900 K": 11}, "doping_at_that_power_factor_per_cm3": {"300 K": 2e+19, "600 K": 7e+19, "900 K": 1e+20}, "seebeck_coefficient_at_that_power_factor_microvolt_per_K": {"300 K": 127, "600 K": 140, "900 K": 150}, "gap_of_these_bands_eV": 0.3}, "structure": {"cell": {"a": 9.465, "b": 4.065, "c": 17.705, "beta": 100.79}, "sites": [["In", "2e", 0.0172, 0.25, 0.1048], ["In", "2e", 0.0679, 0.25, 0.6253], ["In", "2e", 0.328, 0.25, 0.967], ["In", "2e", 0.4709, 0.25, 0.7725], ["In", "2e", 0.6471, 0.25, 0.4529], ["In", "2e", 0.8187, 0.25, 0.6873], ["Se", "2e", 0.1218, 0.25, 0.8412], ["Se", "2e", 0.1637, 0.25, 0.4938], ["Se", "2e", 0.2429, 0.25, 0.2262], ["Se", "2e", 0.5307, 0.25, 0.0933], ["Se", "2e", 0.5559, 0.25, 0.5926], ["Se", "2e", 0.7539, 0.25, 0.3192], ["Se", "2e", 0.8303, 0.25, 0.9674]], "relaxed_in": "r²SCAN+rVV10", "starting_structure": "a calculated one from the Materials Project"}, "ground_state": {"method": "r²SCAN+rVV10", "program": "dft", "energy_above_hull_meV_per_atom": 16, "magnetic_order": "none"}, "notes_on_the_results": {"notes": ["The bands are r²SCAN's, corrected by a fit to HSE06's own levels at 35 k-points. Near the edges the fit misses a point that is left out of it by about 4 meV, on average.", "The bands have a gap of 0.30 eV, against a gap of 0.06 eV in r²SCAN with spin–orbit coupling. HSE06 was made self-consistent on a thin k-mesh, which can widen a narrow gap by about 0.05 eV.", "The sums count the calculated bands' states within 1.2 eV of the band edges, with BoltzTraP2's limit on the Fermi function's argument (fd._FD_XMAX) set to 60. For the second set, our script finds the mean squared velocity at each energy in bins of 0.005 meV, on up to eight randomly shifted k-meshes.", "BoltzTraP2 interpolated the bands from 1,091 k-points that symmetry leaves distinct, and misses further points near the edges by about 1 meV. The crystal's lattice planes lie up to 17.4 Å apart, so each k-point near a band edge was put on a line of 16 across the zone, at right angles to those planes. As a check, the sums were repeated with lines of half as many, and with a Fourier series that is smoother from one line to the next, each time with other random shifts. That changes the given tables of Seebeck coefficients and conductivities by 4% or less, with a coefficient's size taken as at least 86 μV/K and at most 500.", "If the real crystal has a gap, even HSE06 may leave it too narrow or closed, since the structure was relaxed without one, which can move the bonds that set it.", "The undoped crystal's own electrons and holes change the coefficient by 10 μV/K or more up to 10¹⁸ per cm³ at 600 K and up to 10¹⁹ at 900 K, and the second set's often at heavier doping and lower temperature too. Those values, of which some even have their sign reversed, hang on the gap, and on giving electrons and holes the same relaxation time.", "The remaining notes are on the crystal's structure and ground state.", "The ground state's bands, in r²SCAN+rVV10, touch or overlap only slightly, and that functional can close a real gap."]}, "run_times": {"this_property": ["r²SCAN single point (26 atoms, 16 k-points): 12 s on 4 vCPUs (AMD EPYC 9R05).", "r²SCAN single point (26 atoms, 60 k-points): 17 s on 16 vCPUs (AMD EPYC).", "r²SCAN single point with band energies, 3 runs (26 atoms, 36 k-points): from 14 s (bands at 22 k-points) to 46 s (bands at 113 k-points) on 16 vCPUs (AMD EPYC), summing to 83 s.", "r²SCAN+SOC single point with band energies, 8 runs (26 atoms, 30 k-points): from 36 s (bands at 5 k-points) to 99 s (bands at 29 k-points) on 16 vCPUs (AMD EPYC), summing to 9.5 min.", "Gaussian-process model of a hybrid's correction to the bands, 3 runs: 1 s each on 4 vCPUs (Intel Xeon), summing to 3 s.", "HSE06+SOC single point with band energies, 5 runs (26 atoms, 8 k-points, bands at 6 k-points, light settings): 11 to 15 min each on 8 vCPUs (AMD EPYC), summing to 64 min.", "r²SCAN+SOC single point with band energies, 23 runs (26 atoms, 30 k-points): from 87 s to 6.9 min (both of those: bands at 41 k-points) on 16 vCPUs (Intel Xeon), summing to 82 min.", "BoltzTraP2, band interpolation and Boltzmann transport, 3 runs (26 atoms, 8 bands): from 10 s (551 irreducible k-points) to 37 s (1,091 irreducible k-points) on 4 vCPUs (Intel Xeon), summing to 78 s.", "Together these used 34 vCPU-hours."]}}